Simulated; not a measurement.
{"formula": "GaTiTaO6", "space_group": "P4_2nm", "property": "piezoelectric response", "method": {"name": "r²SCAN, from the Berry phases and stresses of strained cells, the Born charges and the vibrations at Γ, at 0 K", "program": "dft", "known_error": "In our tests of r²SCAN on three crystals like wurtzite, d₃₃ was 2 to 20% from the measured one, and a soft crystal's coefficients, or those whose electrons' and atoms' parts largely cancel, can be much further off."}, "notes": ["The values leave out spin–orbit coupling.", "The remaining notes are on the crystal's structure and ground state.", "The gap in r²SCAN is typically 20 to 30% too narrow, by our tests."], "structure": {"cell": {"a": 4.624, "c": 8.992}, "sites": [["Ga", "2a", 0, 0, 0], ["Ti", "2a", 0, 0, 0.332], ["Ta", "2a", 0, 0, 0.666], ["O", "4c", 0.1953, 0.1953, 0.1673], ["O", "4c", 0.1955, 0.1955, 0.4982], ["O", "4c", 0.199, 0.199, 0.8321]], "relaxed_in": "r²SCAN", "starting_structure": "a calculated one from the Materials Project"}, "values": {"largest_longitudinal_e_C_per_m2": null, "largest_longitudinal_d_pC_per_N": null, "largest_shear_d_pC_per_N": null, "size_of_hydrostatic_d_pC_per_N": null, "largest_longitudinal_g_mV_m_per_N": null, "largest_thickness_coupling_k2_percent": null, "largest_shear_thickness_coupling_k2_percent": null, "largest_clamped_film_e31f_C_per_m2": null, "largest_harvesting_figure_GPa": null, "e_C_per_m2": null, "d_pC_per_N": null}, "ground_state": {"method": "r²SCAN", "program": "dft", "energy_above_hull_meV_per_atom": 24, "magnetic_order": "none"}, "notes_on_the_results": {"notes": ["No reliable coefficients were found. A vibration at Γ is imaginary, at 25i cm⁻¹, so in r²SCAN the crystal would distort, unless zero-point motion or heat holds it. The response to a strain is given only at a minimum. That vibration's kinetic energy is 73% Ta and 27% Ti. Moving the atoms along the vibration at 25i cm⁻¹ would lower the space group to Cm or Pc, or further, depending on how its components are combined."]}, "run_times": {"this_property": ["r²SCAN DFPT Γ-point phonons, permittivity and Born charges with their ground state (18 atoms, 72 k-points, further k-points of its own for the field's response): 1.8 min on 4 vCPUs (Intel Xeon 6975P-C).", "r²SCAN DFPT Γ-point phonons with their ground state (18 atoms, 294 k-points): 92 s on 16 vCPUs (AMD EPYC).", "Together these used 32 vCPU-minutes."]}}